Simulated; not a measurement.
{"formula": "Nd2Ti2O7", "space_group": "P2_1", "property": "the electronic and static permittivities, Born charges and optical vibrations at Γ", "method": {"name": "the dielectric response, starting from the crystal as relaxed in HSE06+D3", "program": "our DFT code", "run_in": "HSE06+D3", "as_run": ["Our DFT code calculated the response to a field and the vibrations at Γ by perturbation theory in HSE06+D3, for the relaxed crystal. The force constants come from a coarser k-mesh than usual, and are corrected by the change that r²SCAN shows between the two."], "by_quantity": ["birefringence: HSE06+D3, of the electrons alone, at long wavelengths; in size", "refractive index: HSE06+D3, of the electrons alone, at long wavelengths"], "in_general": "Perturbation theory gives the electronic permittivity and, except in most magnets, the Born charges. Where it can't take the ground state's functional, another stands in. Harmonic vibrations give the ions' part. Against measurements, r²SCAN's electronic permittivity was typically 5% off (HSE06's 2%), at worst 31% high or 66% low, and the top frequency 3%. Across 120 crystals, r²SCAN's static permittivity was typically 4% off below 20, and 21% above. Our DFT code gives the electrons' response and force constants. A repeat uses VASP. Our own scripts take slopes where runs give only forces or Berry phases, impose symmetry and sum rules, find the modes, and apply Gonze and Lee's formulas.", "caveats": ["Our PAW files hold the 4f electrons of Nd in the core, as those of a trivalent ion, so its 4f moments and levels are left out unless a method treats that shell by name."]}, "notes": ["Our DFT code calculated the response to a field and the vibrations at Γ by perturbation theory in HSE06+D3, for the relaxed crystal. The force constants come from a coarser k-mesh than usual, and are corrected by the change that r²SCAN shows between the two."], "values": {"electronic_permittivity": 4.7, "static_permittivity": 32.3, "refractive_index": 2.168, "birefringence": 0.093, "lowest_optical_vibration_at_Γ_in_cm⁻¹": 64, "highest_vibration_at_Γ_without_the_longitudinal_shift_in_cm⁻¹": 849, "highest_vibration_at_Γ_with_the_longitudinal_shift_in_cm⁻¹": 882}, "structure": {"cell": {"a": 7.605, "b": 5.427, "c": 12.927, "beta": 98.52}, "sites": [["Nd", "2a", 0.1452, 0, 0.0731], ["Nd", "2a", 0.2286, 0.5941, 0.4087], ["Nd", "2a", 0.2811, 0.1045, 0.6199], ["Nd", "2a", 0.3511, 0.5679, 0.8833], ["Ti", "2a", 0.0312, 0.5903, 0.6189], ["Ti", "2a", 0.0743, 0.0673, 0.8205], ["Ti", "2a", 0.4145, 0.5599, 0.1744], ["Ti", "2a", 0.472, 0.0919, 0.3788], ["O", "2a", 0.0231, 0.9048, 0.6835], ["O", "2a", 0.0411, 0.3283, 0.5184], ["O", "2a", 0.0786, 0.7993, 0.9063], ["O", "2a", 0.1154, 0.3925, 0.7272], ["O", "2a", 0.1301, 0.284, 0.9291], ["O", "2a", 0.1743, 0.6588, 0.1966], ["O", "2a", 0.223, 0.0389, 0.3913], ["O", "2a", 0.2728, 0.6766, 0.5919], ["O", "2a", 0.3269, 0.0011, 0.8062], ["O", "2a", 0.3738, 0.2773, 0.1109], ["O", "2a", 0.4092, 0.768, 0.0583], ["O", "2a", 0.4334, 0.4094, 0.3182], ["O", "2a", 0.4687, 0.3291, 0.5202], ["O", "2a", 0.4982, 0.397, 0.7302]], "relaxed_in": "HSE06+D3", "starting_structure": "a measured one from the Crystallography Open Database"}, "notes_on_the_results": {"notes": ["Electronic permittivity ε∞, with the ions held: 4.86 along b, and from 4.46 to 4.79 in the plane of a and c, with a mean of 4.70. Well below the gap and above the vibrations, the mean gives a refractive index of 2.168, and the birefringence is 0.093.", "Born charges in e, as means over directions, with their range over an element's sites: Nd +3.90 to +4.28, Ti +5.37 to +5.56, O −2.94 to −2.55.", "Static permittivity, with the ions free and the cell held: 32.2 along b, and from 24.7 to 40.1 in the plane of a and c, with a mean of 32.3. Of the 27.6 that the ions add to the mean, 2.71 comes from the vibration at 226 cm⁻¹ (kinetic energy 46% Ti, 42% O and 12% Nd) and 2.66 from that at 250 cm⁻¹ (56% O and 41% Ti). The lowest vibration that adds 0.1 or more is at 64 cm⁻¹ (76% Nd, 13% O and 10% Ti), and adds 1.14. The polar vibrations' mean frequency, weighted by what each adds and taken over inverse squares, is 151 cm⁻¹.", "Optical vibrations at Γ, without the longitudinal shift, run from 64 to 849 cm⁻¹, and number 129. The lowest one's kinetic energy is 76% Nd, 13% O and 10% Ti, and the highest one's 87% O and 13% Ti. With the field that a long polar wave brings, the highest frequency in any direction is 882 cm⁻¹, and that vibration's kinetic energy is 81% O and 18% Ti."]}, "run_times": {"this_calculation": ["Our DFT code, HSE06+D3 DFPT Γ-point phonons with their ground state (44 atoms, 8 k-points): 3.4 h on 32 vCPUs (AMD EPYC).", "Our DFT code, r²SCAN DFPT Γ-point phonons with their ground state, 2 runs (44 atoms): 33 min (8 k-points) and 66 min (18 k-points) on 16 vCPUs (AMD EPYC).", "Our DFT code, HSE06 single point (44 atoms, 9 k-points): 3.7 min on 16 vCPUs (AMD EPYC).", "Our DFT code, HSE06 DFPT permittivity and Born charges with their ground state (44 atoms, 9 k-points): 25 min on 32 vCPUs (Intel Xeon).", "Together these used 151 vCPU-hours."]}}